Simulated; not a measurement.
{"material": "amorphous Zn₇₅Sn₁₆Ge₉ oxide", "family": "amorphous oxide semiconductors", "design": {"base": "Zn", "second": "Ge", "second_percent": 9, "third": "Sn", "third_percent": 16, "fourth": null, "fourth_percent": 0}, "nominal_atomic_percent": {"Ge": 4.0, "O": 55.56, "Sn": 7.11, "Zn": 33.33}, "method": "One cell of this glass, which learned potentials quenched from the melt and DFT then relaxed. One cell's values scatter about the glass's. Springs kept the hot anions from pairing. So fast a quench leaves more disorder than a real glass has, and the composition may really crystallise or unmix. VASP then calculated the cells in r²SCAN+rVV10 at one k-point, without spin. A cell counts as relaxed if no force is over 0.15 eV/Å. A learned potential proposes how the ions follow a strain or a field, and directions in which it slides are pinned. That can leave one cell's modulus a fifth too high. The moduli are Voigt's averages, an upper bound. Neighbours are counted within 1.32 times the cation's usual distance to its three nearest anions, and their means are over the cations. The mean bond length averages each kind of bond's median. The formation energy is from the elements' crystals and molecules, whose runs had their own cutoff and k-meshes, with no correction. The electrons' responses are plain r²SCAN's. ε∞ is from our DFT code, by perturbation theory on a 3×3×3 mesh, with the cells as VASP had relaxed them. The ions' part of κ is VASP's, with Born charges from a finite field at one k-point. The spectrum is VASP's, of independent electrons on a 3×3×3 mesh, with the empty bands raised by HSE06's shift. Tauc's line is fitted where α is 30,000 to 200,000 per cm, and no gap is given where it ends well below the cells' lowest transitions. The index is at 633 nm, from our DFT code's ε∞, with that spectrum's dispersion.", "check_against_measurements": {"summary": "Against measurements on dense films and bulk glasses of oxides and oxynitrides, this method's mean error, and its root-mean-square error in a change, were: density 1% low and 5% (45 cases); Young's modulus 18% low and 21% (29 cases); index 1% high and 3% (34 cases); dielectric constant κ 3% low and 37% (76 cases); Tauc gap 13% low and 23% (31 cases, and 1 with no value). Over amorphous materials of all sorts, they were 1% high and 2% for 50 bond lengths, and 1% high and 13% for 53 coordination numbers. No formation energy or thermal conductivity was compared. Those cases had ε∞ from VASP's finite field at one k-point, so the index and κ with our DFT code's ε∞ haven't been compared with measurements.", "properties": {"density": {"bar": "met", "least_change_taken_as_resolved": "12%"}, "Young's modulus": {"bar": "missed, with an error in a change of 21% (23% among films), against a bar of 11% and 64% for predicting no change", "least_change_taken_as_resolved": "26%"}, "refractive index": {"bar": "missed, with an error in a change of 4.1% among films, against a bar of 3.5% and 19% for predicting no change", "least_change_taken_as_resolved": "7%"}, "dielectric constant κ": {"bar": "missed, with an error in a change of 37% (45% among films), against a bar of 15% and 90% for predicting no change", "least_change_taken_as_resolved": "57%"}, "mean bond length": {"bar": "missed, with an error in a change of 2.7% among films, against a bar of 2% and 22% for predicting no change", "least_change_taken_as_resolved": "4%"}, "mean coordination number": {"bar": "missed, with an error in a change of 13% (15% among films), against a bar of 10% and 69% for predicting no change", "least_change_taken_as_resolved": "17%"}}}, "atoms_in_the_cell": {"Ge": 4, "O": 55, "Sn": 7, "Zn": 33}, "density_g_per_cm3": 5.834, "youngs_modulus_gpa": 116.806, "mean_coordination": 4.568, "mean_bond_length_angstrom": 1.991, "formation_energy_ev_per_atom": -1.653, "static_dielectric_constant": 13.951, "refractive_index": 2.085, "bulk_modulus_gpa": 119.691, "shear_modulus_gpa": 43.671, "electronic_dielectric_constant": 4.135, "hse06_gap_between_levels_at_gamma_ev": 2.596, "failures": [], "structure_from_the_learned_potential": {"cubic_cell_side_angstrom": 10.605, "positions_angstrom": {"Ge": [[0.074, 1.294, 0.208], [9.218, 4.781, 3.025], [4.758, 6.77, 6.45], [3.916, 4.344, 3.27]], "O": [[7.615, 3.904, 8.597], [5.224, 8.429, 7.116], [10.347, 6.077, 2.32], [9.921, 2.478, 9.735], [4.142, 1.791, 1.505], [4.465, 7.775, 10.508], [2.741, 5.226, 10.109], [5.334, 5.98, 8.158], [0.337, 4.253, 6.786], [1.215, 7.668, 0.139], [8.332, 3.537, 4.138], [7.162, 5.677, 0.218], [4.682, 7.493, 4.752], [3.046, 6.558, 6.881], [2.51, 3.974, 2.262], [2.112, 2.511, 9.329], [2.473, 7.038, 2.562], [6.285, 2.421, 6.222], [10.005, 8.991, 2.95], [9.843, 5.399, 9.764], [2.638, 9.331, 5.231], [3.579, 9.761, 2.269], [6.779, 8.674, 9.26], [0.947, 1.11, 7.261], [5.021, 5.368, 2.39], [4.783, 3.393, 10.096], [8.847, 8.165, 0.326], [7.943, 9.956, 6.325], [7.879, 5.945, 3.152], [2.913, 5.017, 4.568], [7.943, 0.754, 3.521], [0.533, 6.708, 5.158], [9.241, 3.646, 1.641], [2.53, 9.299, 8.257], [0.154, 1.346, 4.323], [5.459, 0.134, 4.491], [0.484, 7.227, 8.128], [9.523, 9.833, 8.888], [2.866, 1.72, 4.488], [8.372, 6.854, 7.433], [4.088, 0.238, 9.86], [1.221, 0.091, 10.13], [0.161, 4.136, 3.907], [0.186, 9.383, 6.106], [1.196, 1.666, 1.504], [9.283, 0.488, 0.952], [6.132, 5.667, 5.751], [7.011, 0.954, 9.297], [5.021, 3.241, 4.096], [6.43, 10.462, 1.022], [3.985, 0.732, 7.023], [6.963, 2.852, 0.85], [8.949, 1.874, 6.698], [3.546, 3.674, 7.05], [6.421, 8.164, 2.484]], "Sn": [[9.692, 0.069, 7.088], [2.573, 0.725, 8.498], [8.54, 4.04, 10.358], [1.325, 5.772, 3.527], [5.55, 1.525, 0.033], [7.978, 9.976, 10.278], [4.279, 2.31, 5.85]], "Zn": [[6.69, 3.975, 4.972], [4.464, 9.71, 5.831], [0.538, 2.979, 8.216], [2.729, 0.319, 0.954], [7.382, 2.17, 7.869], [2.941, 6.853, 0.675], [1.549, 0.339, 5.322], [1.357, 2.532, 3.252], [5.062, 8.959, 1.275], [9.189, 7.177, 9.222], [7.922, 2.289, 2.422], [4.173, 0.848, 3.207], [10.144, 6.101, 6.817], [9.794, 0.25, 3.06], [2.865, 3.341, 0.366], [7.118, 5.369, 7.511], [7.243, 8.528, 7.349], [6.062, 6.625, 3.719], [4.029, 4.581, 8.712], [1.067, 5.966, 9.577], [5.739, 4.461, 0.84], [3.243, 8.391, 3.668], [2.164, 4.877, 6.428], [0.844, 8.88, 9.297], [1.832, 8.157, 6.717], [6.755, 9.932, 3.08], [6.054, 6.899, 9.752], [9.948, 2.923, 5.368], [4.414, 8.982, 8.925], [10.326, 8.338, 4.613], [7.797, 7.083, 1.561], [7.179, 0.849, 5.349], [10.545, 7.929, 1.486]]}}, "structure_relaxed_by_dft": {"cubic_cell_side_angstrom": 10.579, "positions_angstrom": {"Ge": [[0.068, 1.289, 0.211], [9.21, 4.769, 3.033], [4.736, 6.744, 6.432], [3.919, 4.33, 3.256]], "O": [[7.621, 3.896, 8.569], [5.206, 8.402, 7.102], [10.339, 6.057, 2.306], [9.884, 2.474, 9.712], [4.12, 1.809, 1.495], [4.472, 7.746, 10.484], [2.734, 5.202, 10.085], [5.314, 5.961, 8.134], [0.303, 4.235, 6.768], [1.217, 7.652, 0.131], [8.323, 3.535, 4.142], [7.157, 5.667, 0.226], [4.668, 7.485, 4.742], [3.024, 6.539, 6.876], [2.489, 3.983, 2.26], [2.094, 2.498, 9.326], [2.48, 7.024, 2.545], [6.254, 2.439, 6.23], [9.923, 8.952, 2.936], [9.826, 5.387, 9.749], [2.633, 9.309, 5.217], [3.574, 9.747, 2.263], [6.752, 8.662, 9.232], [0.934, 1.11, 7.248], [5.023, 5.361, 2.378], [4.788, 3.378, 10.042], [8.829, 8.151, 0.316], [7.934, 9.902, 6.264], [7.885, 5.958, 3.169], [2.938, 5.018, 4.564], [7.934, 0.765, 3.525], [0.549, 6.679, 5.141], [9.237, 3.639, 1.639], [2.523, 9.274, 8.234], [0.141, 1.33, 4.336], [5.448, 0.164, 4.494], [0.469, 7.205, 8.103], [9.505, 9.838, 8.876], [2.846, 1.727, 4.48], [8.338, 6.833, 7.403], [4.085, 0.236, 9.834], [1.216, 0.082, 10.113], [0.183, 4.118, 3.906], [0.185, 9.34, 6.086], [1.176, 1.635, 1.534], [9.242, 0.494, 0.958], [6.106, 5.641, 5.725], [6.987, 0.94, 9.268], [5.017, 3.209, 4.068], [6.412, 10.444, 1.032], [3.976, 0.729, 7.008], [6.957, 2.846, 0.84], [8.89, 1.844, 6.655], [3.493, 3.646, 7.034], [6.418, 8.155, 2.49]], "Sn": [[9.664, 0.055, 7.056], [2.566, 0.724, 8.476], [8.524, 4.032, 10.338], [1.346, 5.748, 3.506], [5.536, 1.523, 0.031], [7.953, 9.952, 10.26], [4.265, 2.302, 5.835]], "Zn": [[6.672, 3.954, 4.951], [4.462, 9.68, 5.811], [0.531, 2.976, 8.2], [2.712, 0.311, 0.951], [7.356, 2.163, 7.859], [2.944, 6.839, 0.661], [1.547, 0.33, 5.307], [1.348, 2.52, 3.258], [5.057, 8.936, 1.276], [9.167, 7.16, 9.193], [7.923, 2.274, 2.401], [4.166, 0.867, 3.195], [10.096, 6.084, 6.787], [9.78, 0.249, 3.043], [2.86, 3.334, 0.37], [7.09, 5.338, 7.485], [7.212, 8.507, 7.313], [6.067, 6.617, 3.725], [4.009, 4.565, 8.677], [1.071, 5.946, 9.545], [5.72, 4.457, 0.823], [3.238, 8.378, 3.652], [2.127, 4.87, 6.407], [0.836, 8.86, 9.266], [1.814, 8.132, 6.694], [6.743, 9.921, 3.094], [6.057, 6.877, 9.718], [9.925, 2.915, 5.368], [4.408, 8.955, 8.904], [10.266, 8.296, 4.6], [7.794, 7.08, 1.567], [7.19, 0.883, 5.35], [10.53, 7.914, 1.481]]}}, "run_times": ["r²SCAN response to a field in our DFT code, 4 runs (99 atoms): 26 to 35 s each on one H100."]}